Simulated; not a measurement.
{"material": "amorphous ZrO₂", "defect": "interstitial O", "method": "These results are calculated by density functional theory, in the hybrid HSE06 unless a key names another functional. The film is modelled by 6 periodic cells, with no surface, which were chosen from 12 for a low energy and a wide gap. First the learned potential PET-MAD-S 1.6 quenched them from the melt at about 70 K/ps, with springs to keep hot anions from pairing. r²SCAN then aged each by keeping whichever of over 100 local disturbances lowered it, and r²SCAN+rVV10 relaxed it to zero stress. Plain r²SCAN then relaxed its atoms once more. Each site is a random hollow of a cell. The film only relaxes about the defect, and isn't melted or annealed with it. The search can move the defect by a bond or more, and to another place at each charge. Our plane-wave PAW DFT code relaxed each charge at fixed volume and spin, first in r²SCAN (500 eV) from distorted starts and from the neighbouring charges' structures, and then in HSE06 (450 eV) from the best of those, at Γ. Spin–orbit coupling and zero-point motion are left out. Charged cells have Kumagai and Oba's correction, and vertical levels that of Gake et al., both in our own code, with the film's dielectric constants from perturbation theory in r²SCAN, at Γ in one to three of its cells.", "known_error": "In our tests, mostly on vacancies, H and main-group guests in oxides and nitrides, a site's thermodynamic level in HSE06 moved by 0.05 eV in VASP at the same structures (root mean square), by 0.2 in a cell four times as large, and by 0.2 with 60% more starts, which moved a mean of six sites by 0.1. Most hardly moved, and a few by 1 eV or more. Those starts moved HSE06's vertical levels by 0.4 eV, and formation energies in both HSE06 and r²SCAN by 0.2, apart from two sites in Si₃N₄. Where we compared them, HSE06's gaps of such cells lay from about 1.5 eV under measured ones (SiO₂ and AlN) to about 1 over (Nb₂O₅), so whether a level near an edge is in a real film's gap isn't settled.", "check_against_measurements": "In HSE06, eleven vertical levels in amorphous oxides were 0.9 eV from measured absorption, photoemission and detrapping energies (root mean square), which misses our bar of 0.6, though an absorption also has the attraction that these leave out. The error in a change was 1.2 eV, against 2.1 for predicting none. HSE06's thermodynamic levels in two silicate glasses failed against redox potentials in melts: under 80% of pairs were in order, and changes were worse than predicting none. A melt compensates each charge and these cells don't, and the errors follow the defect's charge, by about 1 eV for each unit.", "definitions": "A level is the Fermi level at which two relaxed charges are equal in energy, whatever barrier lies between them. A vertical level keeps the atoms of its first charge, and has no attraction between electron and hole. Each method's edges are its own highest filled and lowest empty levels of the same cell with nothing added. They can be tail states, and they and the film's own traps can lie on the miscoordinated atoms that a fast quench leaves. U is the level at which a charge gains an electron less that at which it loses one. It is given only at sites where every carrier is on or beside the defect, so its mean needn't be the difference of the mean levels. A carrier counts as spread if under about half of it lies in a sphere of 15 atoms' volume. So small a cell can't hold a shallow, hydrogen-like state. A state with no unpaired electron is spin-restricted. Each method has its own state of each charge, which is the lowest that it found, except that one with a spread carrier has to be 0.7 eV lower to count, and one with a carrier trapped elsewhere 0.5 eV. Charges that weren't tried can be lower, as the film itself can trap further carriers. A bond is any contact within 0.45 Å of the covalent radii's sum that no third atom bridges at over 80°. Formation energies have the Fermi level at the method's own valence edge, and exchange atoms with O₂ molecules. They leave out what the glass itself gained, where undoing the defect shows a gain. An atom's spin or share is that in its Voronoi cell.", "charges_tried": ["+1", "0", "−1", "−2"], "site": "4 of 6", "place_angstrom": [10.74, 10.28, 1.18], "the_host_cells_atoms_by_number_of_bonds_in_r2scan": {"O": {"2": 1, "3": 39, "4": 31, "5": 1}, "Zr": {"5": 1, "6": 10, "7": 18, "8": 6, "9": 1}}, "structure_before_relaxing_made_from_the_r2scan_host": {"lattice_angstrom": [[11.041, -0.107, 0.122], [-0.105, 10.782, 0.028], [0.122, 0.026, 10.953]], "positions_angstrom": {"O1": [5.51, 8.08, 8.32], "O2": [8.86, 9.59, 6.84], "O3": [7.61, 2.28, 3.08], "O4": [1.16, 2.98, 8.62], "O5": [11.15, 0.5, 3.02], "O6": [10.38, 8.75, 3.16], "O7": [1.52, 3.02, 2.98], "O8": [6.47, 6.99, 5.69], "O9": [3.62, 4.67, 4.07], "O10": [1.68, 5.75, 6.64], "O11": [10.13, 2.62, 3.97], "O12": [0.01, 10.02, 5.31], "O13": [8.97, 2.96, 6.81], "O14": [3.44, 6.19, 1.74], "O15": [5.95, 10.81, 1.0], "O16": [10.96, 1.45, 0.61], "O17": [1.36, 7.7, 2.43], "O18": [6.65, 10.37, 7.87], "O19": [3.98, 9.47, 10.57], "O20": [6.3, 4.5, 7.44], "O21": [0.98, 7.93, 10.6], "O22": [0.72, 5.46, 1.34], "O23": [4.55, 5.43, 10.55], "O24": [4.47, 9.23, 6.11], "O25": [5.47, 8.26, 1.84], "O26": [9.02, 11.32, 9.09], "O27": [6.74, 1.75, 6.03], "O28": [7.2, 5.17, 1.77], "O29": [3.93, 6.95, 5.13], "O30": [5.68, 6.32, 3.46], "O31": [2.52, 0.99, 10.52], "O32": [7.64, -1.32, 10.39], "O33": [5.76, 2.84, 0.75], "O34": [9.82, 8.29, 8.94], "O35": [1.56, 7.88, 5.03], "O36": [2.75, 9.08, 8.3], "O37": [1.91, 10.08, 1.52], "O38": [4.08, 3.5, 6.29], "O39": [7.22, 4.72, 9.86], "O40": [0.88, 5.55, 4.19], "O41": [8.94, 8.22, 0.98], "O42": [7.56, 8.13, 3.37], "O43": [6.88, 9.59, 5.28], "O44": [6.84, 4.45, 4.73], "O45": [9.06, 0.79, 5.12], "O46": [0.67, 7.89, 7.31], "O47": [8.34, 10.53, 2.71], "O48": [5.5, -0.41, 3.36], "O49": [9.83, 6.15, 10.54], "O50": [5.21, 0.97, 9.47], "O51": [3.99, 3.34, 8.91], "O52": [4.86, 1.91, 4.15], "O53": [9.47, 3.35, 9.7], "O54": [9.57, 6.08, 2.7], "O55": [1.84, 5.56, 9.3], "O56": [7.26, 2.23, 8.6], "O57": [9.19, 7.46, 5.36], "O58": [6.47, 7.07, 10.67], "O59": [8.13, 1.59, 0.54], "O60": [2.18, 0.72, 4.27], "O61": [10.13, 5.5, 7.65], "O62": [3.83, 1.21, 1.72], "O63": [4.37, 0.84, 7.04], "O64": [9.39, 4.86, 4.84], "O65": [3.43, 8.74, 3.34], "O66": [2.5, 3.34, 0.59], "O67": [1.54, 2.87, 5.88], "O68": [10.7, 0.94, 7.19], "O69": [9.55, 3.51, 1.63], "O70": [7.68, 6.7, 8.24], "O71": [0.52, 10.59, 9.18], "O72": [4.08, 5.98, 7.49], "Zr73": [10.72, 9.62, 7.65], "Zr74": [2.8, 7.58, 6.77], "Zr75": [7.3, 9.25, 1.59], "Zr76": [3.0, 2.78, 4.47], "Zr77": [8.45, 4.33, 8.25], "Zr78": [0.15, 6.69, 9.0], "Zr79": [5.44, 2.51, 7.7], "Zr80": [7.26, 0.61, 10.04], "Zr81": [8.38, 7.53, 10.12], "Zr82": [1.66, 1.44, 1.62], "Zr83": [7.89, 3.7, 0.48], "Zr84": [10.78, 4.38, 3.03], "Zr85": [10.85, 1.71, 9.5], "Zr86": [5.32, 11.05, 5.41], "Zr87": [4.04, 9.83, 1.67], "Zr88": [5.87, 1.57, 2.38], "Zr89": [5.1, 5.24, 5.52], "Zr90": [5.41, 8.26, 4.19], "Zr91": [10.85, 6.29, 5.84], "Zr92": [1.23, 9.45, 3.61], "Zr93": [1.96, 9.71, 10.28], "Zr94": [7.88, 6.15, 3.91], "Zr95": [2.4, 4.1, 7.58], "Zr96": [9.0, 9.47, 4.52], "Zr97": [2.4, 5.25, 0.23], "Zr98": [5.48, 6.19, 1.32], "Zr99": [2.59, 6.54, 3.58], "Zr100": [8.26, 3.01, 4.91], "Zr101": [0.26, 1.38, 5.06], "Zr102": [9.49, 1.45, 2.2], "Zr103": [7.15, 8.35, 7.05], "Zr104": [4.1, 2.28, 10.67], "Zr105": [10.69, 7.28, 1.55], "Zr106": [8.44, 0.9, 7.16], "Zr107": [4.62, 9.93, 8.41], "Zr108": [5.67, 6.0, 8.92], "O109": [10.74, 10.28, 1.18]}}, "gap_in_hse06_ev": 4.98, "gap_in_r2scan_ev": 3.82, "levels": [{"charges": "+1/0", "above_valence_edge_in_hse06_ev": 0.93, "below_conduction_edge_in_hse06_ev": 4.05, "above_valence_edge_in_r2scan_ev": 0.24}, {"charges": "0/−1", "above_valence_edge_in_hse06_ev": 2.04, "below_conduction_edge_in_hse06_ev": 2.94, "above_valence_edge_in_r2scan_ev": 1.07}, {"charges": "−1/−2", "above_valence_edge_in_hse06_ev": 1.35, "below_conduction_edge_in_hse06_ev": 3.63, "above_valence_edge_in_r2scan_ev": 0.61}, {"charges": "0/−2", "above_valence_edge_in_hse06_ev": 1.69, "below_conduction_edge_in_hse06_ev": 3.29, "above_valence_edge_in_r2scan_ev": 0.84}], "vertical_levels": [{"from_charge": "+1", "to_charge": "0", "above_valence_edge_in_hse06_ev": 2.77, "below_conduction_edge_in_hse06_ev": 2.21}, {"from_charge": "−1", "to_charge": "−2", "above_valence_edge_in_hse06_ev": 3.06, "below_conduction_edge_in_hse06_ev": 1.92}], "u_by_charge_in_hse06_ev": {"0": 1.11, "−1": -0.69}, "states_in_hse06": [{"charge": "+1", "unpaired_electrons": 1, "carriers": "on or beside the defect", "lowest_of_the_charges_tried_at_fermi_levels": "below 0.93 eV", "formation_energy_in_hse06_ev": 0.04, "formation_energy_in_r2scan_ev": 0.57, "correction_included_in_hse06_ev": 0.15, "bonds_of_the_added_O": "O at 1.31, Zr at 2.30 Å", "new_bonds_between_anions": ["O6–O109 at 1.31 Å"], "atoms_with_most_spin": [{"atom": "O109", "spin": 0.6}, {"atom": "O6", "spin": 0.31, "from_the_added_atom_angstrom": 1.3, "bonds": "O at 1.31, Zr at 2.27, Zr at 2.35, Zr at 2.50 Å"}], "other_minima": [{"uncorrected_energy_over_this_in_hse06_ev": 0.1, "unpaired_electrons": 1, "carriers": "some trapped elsewhere in the film"}], "unpaired_electrons_tried_in_either_method": [1, 3], "starts": {"HSE06": 2, "r²SCAN": 34}, "largest_force_ev_per_angstrom": 0.036, "relaxed_positions_of_atoms_that_moved_over_0.15_angstrom": {"O1": [5.36, 8.12, 8.38], "O6": [10.21, 8.86, 2.77], "O12": [-0.08, 9.96, 5.17], "O17": [1.19, 7.73, 2.53], "O21": [1.11, 7.82, 10.56], "O32": [7.79, -1.34, 10.44], "O39": [7.38, 4.86, 9.89], "O41": [8.68, 7.8, 1.07], "O57": [9.37, 7.5, 5.12], "O70": [7.57, 6.86, 8.22], "Zr92": [1.38, 9.51, 3.68], "Zr96": [8.86, 9.53, 4.59], "Zr103": [6.93, 8.44, 7.09], "Zr105": [10.68, 7.13, 1.39], "O109": [10.37, 9.41, 1.59]}}, {"charge": "0", "unpaired_electrons": 0, "carriers": "on or beside the defect", "lowest_of_the_charges_tried_at_fermi_levels": "above 0.93 eV and below 1.69 eV", "formation_energy_in_hse06_ev": 0.97, "formation_energy_in_r2scan_ev": 0.81, "bonds_of_the_added_O": "O at 1.46, Zr at 2.10, Zr at 2.17 Å", "O_atoms_that_moved_over_1.2_angstrom_and_may_have_moved_the_defect": 1, "new_bonds_between_anions": ["O21–O109 at 1.46 Å"], "other_minima": [{"uncorrected_energy_over_this_in_hse06_ev": 0.65, "unpaired_electrons": 0}], "unpaired_electrons_tried_in_either_method": [0, 2], "starts": {"HSE06": 3, "r²SCAN": 29}, "largest_force_ev_per_angstrom": 0.035, "relaxed_positions_of_atoms_that_moved_over_0.15_angstrom": {"O1": [5.69, 8.06, 8.27], "O2": [8.84, 9.78, 6.62], "O10": [1.54, 5.82, 6.84], "O18": [6.77, 10.34, 7.98], "O21": [1.27, 7.75, 10.43], "O34": [9.3, 8.38, 8.5], "O41": [8.77, 7.99, 1.07], "O46": [0.64, 8.01, 7.45], "O49": [9.99, 6.32, 10.41], "O70": [7.67, 6.48, 8.29], "O71": [0.62, 10.7, 8.99], "Zr78": [0.27, 6.49, 8.79], "Zr93": [1.98, 9.85, 10.2], "Zr103": [7.45, 8.28, 7.09], "O109": [11.2, 8.63, -0.03]}}, {"charge": "−1", "unpaired_electrons": 1, "carriers": "on or beside the defect", "formation_energy_in_hse06_ev": 3.01, "formation_energy_in_r2scan_ev": 1.88, "correction_included_in_hse06_ev": 0.01, "bonds_of_the_added_O": "Zr at 2.12, Zr at 2.25 Å", "atoms_with_most_spin": [{"atom": "O109", "spin": 0.89}], "other_minima": [{"uncorrected_energy_over_this_in_hse06_ev": 0.12, "unpaired_electrons": 1}, {"uncorrected_energy_over_this_in_hse06_ev": 2.42, "unpaired_electrons": 1, "carriers": "some trapped elsewhere in the film"}], "unpaired_electrons_tried_in_either_method": [1], "starts": {"HSE06": 3, "r²SCAN": 29}, "largest_force_ev_per_angstrom": 0.024, "relaxed_positions_of_atoms_that_moved_over_0.15_angstrom": {"O4": [1.15, 2.84, 8.55], "O21": [1.37, 7.54, 10.52], "O28": [7.1, 5.08, 1.68], "O34": [10.01, 8.32, 9.09], "O41": [8.74, 7.96, 1.08], "O55": [1.79, 5.32, 9.23], "O70": [7.66, 6.88, 8.24], "Zr93": [1.81, 9.62, 10.4], "Zr103": [6.99, 8.46, 7.07], "O109": [10.94, 9.39, 0.69]}}, {"charge": "−2", "unpaired_electrons": 0, "lowest_of_the_charges_tried_at_fermi_levels": "above 1.69 eV", "formation_energy_in_hse06_ev": 4.35, "formation_energy_in_r2scan_ev": 2.49, "correction_included_in_hse06_ev": 0.13, "bonds_of_the_added_O": "Zr at 1.94, Zr at 2.00 Å", "O_atoms_that_moved_over_1.2_angstrom_and_may_have_moved_the_defect": 1, "other_minima": [{"uncorrected_energy_over_this_in_hse06_ev": 0.07, "unpaired_electrons": 0}], "unpaired_electrons_tried_in_either_method": [0], "starts": {"HSE06": 3, "r²SCAN": 14}, "largest_force_ev_per_angstrom": 0.01, "relaxed_positions_of_atoms_that_moved_over_0.15_angstrom": {"O1": [5.7, 8.09, 8.31], "O2": [8.81, 9.82, 6.59], "O3": [7.57, 2.39, 2.92], "O4": [1.43, 2.52, 8.43], "O10": [1.61, 5.81, 6.89], "O13": [8.88, 3.03, 6.71], "O18": [6.76, 10.36, 8.01], "O21": [1.75, 7.31, 10.27], "O24": [4.31, 9.21, 6.0], "O32": [7.77, -1.31, 10.49], "O34": [9.2, 8.44, 8.46], "O36": [2.91, 9.03, 8.29], "O37": [1.99, 10.12, 1.69], "O39": [7.35, 4.58, 9.98], "O41": [8.66, 7.87, 1.1], "O43": [6.76, 9.57, 5.39], "O45": [9.02, 0.92, 4.99], "O46": [0.62, 7.98, 7.44], "O49": [10.09, 6.43, 10.38], "O53": [9.79, 3.31, 9.39], "O55": [1.69, 4.93, 9.3], "O63": [4.43, 0.76, 7.15], "O70": [7.69, 6.47, 8.31], "O71": [0.64, 10.52, 8.96], "Zr78": [0.47, 6.42, 8.84], "Zr83": [7.69, 3.68, 0.72], "Zr93": [1.81, 9.55, 10.32], "Zr95": [2.41, 3.93, 7.57], "Zr97": [2.4, 5.4, 0.17], "Zr103": [7.44, 8.31, 7.11], "Zr107": [4.7, 9.88, 8.56], "O109": [11.04, 9.01, 0.36]}}]}